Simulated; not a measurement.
{"formula": "InCrBr3", "space_group": "P2_1/c", "property": "band gap", "method": {"name": "HSE06, without phonons or spin–orbit coupling", "program": "dft", "known_error": "In our tests on 44 magnetic insulators of 3d metals, HSE06 missed the measured gap, mostly an edge of absorption, by 0.7 eV on average, and was usually too wide."}, "notes": ["Whether the gap is direct is judged in the zone of the magnetic cell, which is twice as large as the crystal's primitive cell and folds its bands.", "HSE06 with spin–orbit coupling isn't set up here for magnets.", "Spin–orbit coupling, which is left out, may change this gap.", "The remaining notes are on the crystal's structure and ground state.", "r²SCAN+U+rVV10 can choose the wrong magnetic order, or give one to a crystal that really has none."], "values": {"band_gap_eV": 2.45, "gap_type": "direct", "least_direct_gap_eV": 2.45, "band_gap_with_spin_orbit_eV": null, "sizes_of_the_largest_moments_within_atomic_spheres_μB": {"Cr": 3.55}}, "structure": {"cell": {"a": 4.093, "b": 14.854, "c": 9.329, "beta": 94.19}, "sites": [["In", "4e", 0.2374, 0.169, 0.4625], ["Cr", "4e", 0.2395, 0.5512, 0.6588], ["Br", "4e", 0.208, 0.1027, 0.0321], ["Br", "4e", 0.2578, 0.7051, 0.7744], ["Br", "4e", 0.2925, 0.5064, 0.1702]], "relaxed_in": "r²SCAN+U+rVV10 (U = 1 eV on Cr)", "starting_structure": "a calculated one from the Materials Project"}, "ground_state": {"method": "r²SCAN+U+rVV10", "program": "dft", "energy_above_hull_meV_per_atom": 3, "band_gap_eV": 1.4, "magnetic_order": "antiferromagnetic"}, "run_times": {"this_property": ["HSE06 single point with band energies (40 atoms, 4 k-points, bands at 8 k-points, spin-polarised): 3.0 min on 32 vCPUs (AMD EPYC)."]}}